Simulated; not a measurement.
{"material": "amorphous In₅₅Hf₂₉Sn₁₆ oxide", "family": "amorphous oxide semiconductors", "design": {"base": "In", "second": "Sn", "second_percent": 16, "third": "Hf", "third_percent": 29, "fourth": null, "fourth_percent": 0}, "nominal_atomic_percent": {"Hf": 10.64, "In": 20.18, "O": 63.3, "Sn": 5.87}, "method": "The learned potential PET-MAD-S 1.6 cooled 6 melts of about 99 atoms (starting temperature 3800 to 4500 K) at 84 to 290 K/ps, with its pressure corrected to DFT's, to 45% of their starting temperature, and then to 300 K in a few ps. r²SCAN+rVV10 then relaxed each glass's atoms and volume at 0 K. Springs kept the hot anions from pairing. So fast a quench leaves more disorder than a real glass has, and the composition may really crystallise or unmix. VASP then calculated the cells in r²SCAN+rVV10 at one k-point, without spin. A cell counts as relaxed if no force is over 0.15 eV/Å. A learned potential proposes how the ions follow a strain or a field, and directions in which it slides are pinned. That can leave one cell's modulus a fifth too high. The moduli are Voigt's averages, an upper bound. Neighbours are counted within 1.32 times the cation's usual distance to its three nearest anions, and their means are over the cations. The mean bond length averages each kind of bond's median. The formation energy is from the elements' crystals and molecules, whose runs had their own cutoff and k-meshes, with no correction. The electrons' responses are plain r²SCAN's. ε∞ is from our DFT code, by perturbation theory on a 3×3×3 mesh, with the cells as VASP had relaxed them. The ions' part of κ is VASP's, with Born charges from a finite field at one k-point. The spectrum is VASP's, of independent electrons on a 3×3×3 mesh, with the empty bands raised by HSE06's shift. Tauc's line is fitted where α is 30,000 to 200,000 per cm, and no gap is given where it ends well below the cells' lowest transitions. The index is at 633 nm, from our DFT code's ε∞, with that spectrum's dispersion.", "check_against_measurements": {"summary": "Against measurements on dense films and bulk glasses of oxides and oxynitrides, this method's mean error, and its root-mean-square error in a change, were: density 1% low and 5% (45 cases); Young's modulus 18% low and 21% (29 cases); index 1% high and 3% (34 cases); dielectric constant κ 3% low and 37% (76 cases); Tauc gap 13% low and 23% (31 cases, and 1 with no value). Over amorphous materials of all sorts, they were 1% high and 2% for 50 bond lengths, and 1% high and 13% for 53 coordination numbers. No formation energy or thermal conductivity was compared. Those cases had ε∞ from VASP's finite field at one k-point, so the index and κ with our DFT code's ε∞ haven't been compared with measurements.", "properties": {"density": {"bar": "met", "least_change_taken_as_resolved": "12%"}, "Young's modulus": {"bar": "missed, with an error in a change of 21% (23% among films), against a bar of 11% and 64% for predicting no change", "least_change_taken_as_resolved": "26%"}, "refractive index": {"bar": "missed, with an error in a change of 4.1% among films, against a bar of 3.5% and 19% for predicting no change", "least_change_taken_as_resolved": "7%"}, "dielectric constant κ": {"bar": "missed, with an error in a change of 37% (45% among films), against a bar of 15% and 90% for predicting no change", "least_change_taken_as_resolved": "57%"}, "mean bond length": {"bar": "missed, with an error in a change of 2.7% among films, against a bar of 2% and 22% for predicting no change", "least_change_taken_as_resolved": "4%"}, "mean coordination number": {"bar": "missed, with an error in a change of 13% (15% among films), against a bar of 10% and 69% for predicting no change", "least_change_taken_as_resolved": "17%"}}}, "density_g_per_cm3": {"mean": 7.594, "standard_error": 0.081, "cells": 6}, "youngs_modulus_gpa": {"mean": 124.4, "standard_error": 4.621, "cells": 6}, "refractive_index": {"mean": 2.113, "standard_error": 0.013, "cells": 4}, "static_dielectric_constant": {"mean": 16.316, "standard_error": 0.739, "cells": 4}, "mean_coordination": {"mean": 5.904, "standard_error": 0.064, "cells": 6}, "mean_bond_length_angstrom": {"mean": 2.126, "standard_error": 0.004, "cells": 6}, "formation_energy_ev_per_atom": {"mean": -2.382, "standard_error": 0.014, "cells": 6}, "reuss_lower_bound_on_youngs_modulus_gpa": 115.118, "neighbours": {"Hf": {"O": {"number": 6.381, "median_distance_angstrom": 2.109}}, "In": {"O": {"number": 5.692, "median_distance_angstrom": 2.154}}, "O": {"Hf": {"number": 1.069, "median_distance_angstrom": 2.109}, "In": {"number": 1.816, "median_distance_angstrom": 2.154}, "Sn": {"number": 0.537, "median_distance_angstrom": 2.063}}, "Sn": {"O": {"number": 5.771, "median_distance_angstrom": 2.063}}}, "notes_on_the_results": {"remarks": ["1 of the 6 melts showed Bragg peaks at first, and ended amorphous only when cooled again, faster.", "HSE06's highest filled and lowest empty levels at Γ, which may be a defect's, lie 3.01, 2.93, 3.14, 3.16 eV apart in the cells. It puts the six levels on each side of the gap 1.09 eV further apart, on average, than r²SCAN does.", "No Tauc gap is given, since the fitted line ends below the cells' lowest transitions.", "The cells' own indices are 2.127, 2.116, 2.135, 2.076, and those cells' mean density is 7.560 g/cm³."]}, "run_times": ["r²SCAN response to a field in our DFT code, 4 runs (98 to 101 atoms): 32 to 36 s each on one H100."]}